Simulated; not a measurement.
{"formula": "C26H24Cl6Ga2P2", "space_group": "P-1", "property": "electric field gradients and quadrupole couplings", "method": {"name": "r²SCAN+rVV10", "program": "dft", "known_error": "In our tests on 74 crystals, 83 quadrupole couplings of various elements lay typically 10% from the measured ones, and within 25% four times in five, though small ones can be far off."}, "notes": ["The gradients are for atoms at rest. Vzz is the tensor's principal value of largest size. A coupling is the size of eQVzz/h, for the isotope's tabulated quadrupole moment Q (Stone, IAEA, INDC(NDS)-0833, 2021). A site's number counts its element's sites in the structure's order.", "Our tests had no ²H. Where water or a CH₃, NH₃ or NH₄ group turns, a measured coupling is an average, and can be far smaller.", "The remaining notes are on the crystal's structure and ground state.", "In a crystal of molecules, the gap in r²SCAN+rVV10 was typically 35 to 45% narrower than by G₀W₀ in our tests."], "caution": "Some of these results are doubtful; see the notes after them.", "structure": {"cell": {"a": 8.06, "b": 9.385, "c": 11.635, "alpha": 66.89, "beta": 77.57, "gamma": 65.87}, "sites": [["Ga", "2i", 0.1767, 0.2888, 0.2765], ["C", "2i", 0.0991, 0.1309, 0.8083], ["C", "2i", 0.1452, 0.0854, 0.9295], ["C", "2i", 0.2076, 0.0388, 0.7328], ["C", "2i", 0.2991, 0.9474, 0.9761], ["C", "2i", 0.3378, 0.4033, 0.8111], ["C", "2i", 0.351, 0.5544, 0.7913], ["C", "2i", 0.3642, 0.9017, 0.7786], ["C", "2i", 0.4012, 0.4971, 0.3656], ["C", "2i", 0.4163, 0.6472, 0.3454], ["C", "2i", 0.4097, 0.8558, 0.9011], ["C", "2i", 0.4536, 0.3029, 0.7431], ["C", "2i", 0.4768, 0.9225, 0.5174], ["C", "2i", 0.4816, 0.604, 0.7027], ["P", "2i", 0.4821, 0.21, 0.3199], ["H", "2i", -0.0212, 0.2382, 0.7722], ["H", "2i", 0.0608, 0.1572, 0.9883], ["H", "2i", 0.1686, 0.0754, 0.639], ["H", "2i", 0.236, 0.3651, 0.8797], ["H", "2i", 0.261, 0.6322, 0.8447], ["H", "2i", 0.2973, 0.4605, 0.4333], ["H", "2i", 0.3244, 0.7257, 0.3978], ["H", "2i", 0.3334, 0.9119, 0.0709], ["H", "2i", 0.3349, 0.9536, 0.502], ["H", "2i", 0.4437, 0.1842, 0.7604], ["H", "2i", 0.4381, 0.1547, 0.5389], ["H", "2i", 0.4694, 0.2507, 0.0625], ["Cl", "2i", 0.0034, 0.3479, 0.4355], ["Cl", "2i", 0.146, 0.5016, 0.1044], ["Cl", "2i", 0.1415, 0.085, 0.2521]], "relaxed_in": "r²SCAN+rVV10", "starting_structure": "a measured one from the Crystallography Open Database"}, "values": {"sites": {"Ga": {"Vzz_1e21_V_per_m2": -1.04, "asymmetry": 0.7, "isotope": "69Ga", "quadrupole_coupling_size_MHz": 4.31, "highest_NQR_line_MHz": 2.33}, "C1": {"Vzz_1e21_V_per_m2": 3.14, "asymmetry": 0.07}, "C2": {"Vzz_1e21_V_per_m2": 3.66, "asymmetry": 0.01}, "C3": {"Vzz_1e21_V_per_m2": 3.12, "asymmetry": 0.19}, "C4": {"Vzz_1e21_V_per_m2": 3.22, "asymmetry": 0.06}, "C5": {"Vzz_1e21_V_per_m2": 3.24, "asymmetry": 0.06}, "C6": {"Vzz_1e21_V_per_m2": 3.14, "asymmetry": 0.2}, "C7": {"Vzz_1e21_V_per_m2": -1.82, "asymmetry": 0.55}, "C8": {"Vzz_1e21_V_per_m2": 2.91, "asymmetry": 0.18}, "C9": {"Vzz_1e21_V_per_m2": 3.13, "asymmetry": 0.07}, "C10": {"Vzz_1e21_V_per_m2": 3.18, "asymmetry": 0.21}, "C11": {"Vzz_1e21_V_per_m2": 3.36, "asymmetry": 0.08}, "C12": {"Vzz_1e21_V_per_m2": 1.13, "asymmetry": 0.85}, "C13": {"Vzz_1e21_V_per_m2": -1.92, "asymmetry": 0.7}, "P": {"Vzz_1e21_V_per_m2": -4.78, "asymmetry": 0.31}, "H1": {"Vzz_1e21_V_per_m2": 2.85, "asymmetry": 0.05, "isotope": "2H", "quadrupole_coupling_size_MHz": 0.197, "highest_NQR_line_MHz": 0.151}, "H2": {"Vzz_1e21_V_per_m2": 2.85, "asymmetry": 0.04, "isotope": "2H", "quadrupole_coupling_size_MHz": 0.197, "highest_NQR_line_MHz": 0.15}, "H3": {"Vzz_1e21_V_per_m2": 2.84, "asymmetry": 0.07, "isotope": "2H", "quadrupole_coupling_size_MHz": 0.196, "highest_NQR_line_MHz": 0.151}, "H4": {"Vzz_1e21_V_per_m2": 2.85, "asymmetry": 0.05, "isotope": "2H", "quadrupole_coupling_size_MHz": 0.197, "highest_NQR_line_MHz": 0.15}, "H5": {"Vzz_1e21_V_per_m2": 2.84, "asymmetry": 0.07, "isotope": "2H", "quadrupole_coupling_size_MHz": 0.196, "highest_NQR_line_MHz": 0.151}, "H6": {"Vzz_1e21_V_per_m2": 2.79, "asymmetry": 0.08, "isotope": "2H", "quadrupole_coupling_size_MHz": 0.193, "highest_NQR_line_MHz": 0.148}, "H7": {"Vzz_1e21_V_per_m2": 2.86, "asymmetry": 0.06, "isotope": "2H", "quadrupole_coupling_size_MHz": 0.198, "highest_NQR_line_MHz": 0.151}, "H8": {"Vzz_1e21_V_per_m2": 2.86, "asymmetry": 0.05, "isotope": "2H", "quadrupole_coupling_size_MHz": 0.198, "highest_NQR_line_MHz": 0.151}, "H9": {"Vzz_1e21_V_per_m2": 2.67, "asymmetry": 0.04, "isotope": "2H", "quadrupole_coupling_size_MHz": 0.184, "highest_NQR_line_MHz": 0.14}, "H10": {"Vzz_1e21_V_per_m2": 2.86, "asymmetry": 0.05, "isotope": "2H", "quadrupole_coupling_size_MHz": 0.197, "highest_NQR_line_MHz": 0.151}, "H11": {"Vzz_1e21_V_per_m2": 2.68, "asymmetry": 0.04, "isotope": "2H", "quadrupole_coupling_size_MHz": 0.185, "highest_NQR_line_MHz": 0.141}, "H12": {"Vzz_1e21_V_per_m2": 2.78, "asymmetry": 0.08, "isotope": "2H", "quadrupole_coupling_size_MHz": 0.192, "highest_NQR_line_MHz": 0.148}, "Cl1": {"Vzz_1e21_V_per_m2": 17.2, "asymmetry": 0.06, "Vzz_axis": "towards a neighbouring Ga", "isotope": "35Cl", "quadrupole_coupling_size_MHz": 33.9, "highest_NQR_line_MHz": 17.0}, "Cl2": {"Vzz_1e21_V_per_m2": 17.5, "asymmetry": 0.04, "Vzz_axis": "towards a neighbouring Ga", "isotope": "35Cl", "quadrupole_coupling_size_MHz": 34.7, "highest_NQR_line_MHz": 17.3}, "Cl3": {"Vzz_1e21_V_per_m2": 16.9, "asymmetry": 0.06, "Vzz_axis": "towards a neighbouring Ga", "isotope": "35Cl", "quadrupole_coupling_size_MHz": 33.5, "highest_NQR_line_MHz": 16.7}}}, "ground_state": {"method": "r²SCAN+rVV10", "program": "dft", "energy_above_hull_meV_per_atom": 112, "magnetic_order": "none"}, "notes_on_the_results": {"notes": ["By Löwdin's projections, Cl1's p orbital along the axis of Vzz holds 1.63 electrons, and the two across it 1.92 each on average; Cl2's p orbital along the axis of Vzz holds 1.62 electrons, and the two across it 1.92 each on average; Cl3's p orbital along the axis of Vzz holds 1.63 electrons, and the two across it 1.92 each on average. These counts move charge from anions to cations, so they compare only between sites with like neighbours, and to about 0.03 electron. In our tests such counts followed large changes of a gradient, but not always those of about 10%.", "Where the asymmetry is near 1, Vzz's sign and axis say little."]}, "run_times": {"this_property": ["r²SCAN+rVV10 single point with electric field gradients (60 atoms, 60 k-points): 19 s on 16 vCPUs (AMD EPYC).", "r²SCAN+rVV10 single point (60 atoms, 60 k-points): 58 s on 16 vCPUs (Intel Xeon).", "Together these used 21 vCPU-minutes."]}}